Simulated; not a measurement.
{"formula": "TlFeS2", "space_group": "C2/m", "property": "phonon spectrum", "method": {"name": "harmonic phonons by finite displacements in r²SCAN", "program": "The DFT code for the forces and phonopy 4.13 for the interpolation, with our own scripts for the force constants and sums", "known_error": "In our tests of r²SCAN on magnetic insulators, mostly with a U, the highest optical frequency at Γ, without any longitudinal shift, was typically 1% from the measured one and at worst 35% (17 crystals), and the entropy, which lacks the spins' part, up to 22% too low (4)."}, "notes": ["The force constants are from frozen waves at 6 distinct wavevectors, on a superlattice that is at least 10 Å across.", "The LO–TO splitting is from Born charges and ε∞ found by perturbation theory with PBEsol+U, on the crystal as relaxed in PBEsol+U, with a U of 3.5 eV on Fe, so the longitudinal modes and the highest frequency are less sure than the rest.", "The optical frequencies at Γ are without the shift of the longitudinal modes.", "The sums over the modes are given whether or not the crystal survives to each temperature, and leave out anharmonicity, thermal expansion and the spins' part.", "An instability between the calculated wavevectors could be missed, as could a weak one to a uniform strain.", "The Debye temperature is that of a Debye spectrum with the same mean frequency, and can lie far from the usual one, which rests on the sound waves.", "The dispersion's lines are in the reciprocal axes of the conventional cell, and run from Γ up to the wave that doubles the primitive cell. A point with * is interpolated, which is least sure for the lowest branches, and can make a real mode imaginary. At ζ = 0 the longitudinal modes have their shift for that direction.", "Wavevectors q are in the reciprocal axes of the conventional cell.", "The vibrations are calculated without spin–orbit coupling, which can shift them with such heavy atoms.", "The remaining notes are on the crystal's structure and ground state.", "r²SCAN can choose the wrong magnetic order, or give one to a crystal that really has none."], "caution": "Some of these results are doubtful; see the notes after them.", "values": {"has_imaginary_modes": null, "highest_frequency_cm-1": 395, "optical_frequencies_at_gamma_cm-1": [25, 32, 36, 44, 48, 66, 93, 117, 128, 153, 161, 165, 240, 273, 296, 301, 309, 358, 371, 381, 387], "highest_longitudinal_frequency_at_gamma_cm-1": 393, "frequencies_at_zone_boundary_cm-1": {"q = (1/2, 1/2, 1/2)": [6, 20, 28, 29, 40, 48, 71, 72, 89, 90, 127, 144, 157, 162, 176, 186, 304, 307, 309, 311, 355, 360, 368, 383], "q = (1, 0, 1/2)": [7, 25, 26, 26, 35, 40, 44, 68, 86, 93, 116, 123, 154, 170, 173, 237, 277, 293, 299, 311, 351, 381, 383, 392], "q = (1, 0, 0)": [14, 20, 26, 29, 34, 52, 55, 56, 77, 89, 116, 123, 149, 162, 168, 241, 275, 292, 301, 311, 353, 375, 391, 394], "q = (0, 0, 1/2)": [20, 24, 26, 28, 31, 33, 47, 63, 85, 101, 118, 128, 151, 166, 167, 239, 272, 293, 302, 311, 353, 368, 391, 395], "q = (1/2, 1/2, 0)": [22, 26, 26, 31, 37, 42, 70, 71, 81, 88, 127, 135, 157, 162, 175, 176, 304, 308, 310, 311, 358, 366, 373, 375]}, "dispersion_cm-1": {"(ζ, 0, 0)": {"ζ = 0": [0, 0, 0, 25, 32, 36, 48, 48, 88, 93, 117, 128, 155, 161, 165, 240, 273, 296, 301, 309, 358, 379, 387, 388], "ζ = 1/4*": [7, 9, 18, 25, 34, 35, 45, 50, 87, 93, 117, 127, 154, 161, 165, 240, 274, 295, 301, 310, 357, 378, 387, 389], "ζ = 1/2*": [14, 14, 25, 32, 33, 41, 42, 53, 83, 92, 117, 125, 152, 161, 166, 240, 274, 294, 301, 310, 355, 377, 389, 392], "ζ = 3/4*": [14, 19, 26, 31, 33, 49, 50, 55, 79, 90, 117, 123, 150, 162, 167, 241, 275, 292, 301, 311, 354, 376, 391, 394], "ζ = 1": [14, 20, 26, 29, 34, 52, 55, 56, 77, 89, 116, 123, 149, 162, 168, 241, 275, 292, 301, 311, 353, 375, 391, 394]}, "(0, ζ, 0)": {"ζ = 0": [0, 0, 0, 25, 36, 44, 48, 52, 66, 93, 117, 128, 153, 161, 165, 240, 273, 296, 301, 335, 358, 371, 381, 387], "ζ = 1/4*": [7, 19, 27, 29, 36, 48, 52, 67, 94, 99, 106, 109, 155, 166, 171, 211, 290, 299, 305, 330, 356, 370, 378, 379], "ζ = 1/2*": [17, 24, 29, 30, 34, 50, 69, 70, 79, 90, 127, 135, 156, 164, 174, 177, 304, 308, 310, 311, 357, 369, 370, 376], "ζ = 3/4*": [19, 23, 26, 28, 32, 53, 59, 73, 94, 99, 101, 106, 158, 165, 171, 214, 290, 298, 304, 318, 350, 373, 384, 385], "ζ = 1": [14, 20, 26, 29, 34, 52, 55, 56, 77, 89, 116, 123, 149, 162, 168, 241, 275, 292, 301, 311, 353, 375, 391, 394]}, "(0, 0, ζ)": {"ζ = 0": [0, 0, 0, 25, 32, 36, 48, 49, 86, 93, 117, 128, 153, 162, 165, 240, 273, 296, 301, 309, 358, 372, 387, 393], "ζ = 1/8*": [8, 8, 14, 24, 32, 36, 46, 52, 84, 96, 117, 128, 153, 163, 165, 239, 273, 295, 301, 310, 357, 371, 387, 393], "ζ = 1/4*": [14, 16, 24, 24, 32, 34, 46, 57, 83, 99, 117, 128, 152, 163, 167, 239, 273, 294, 302, 310, 355, 370, 389, 394], "ζ = 3/8*": [18, 22, 24, 29, 31, 33, 47, 61, 84, 101, 118, 128, 151, 165, 167, 239, 272, 293, 302, 311, 354, 369, 390, 395], "ζ = 1/2": [20, 24, 26, 28, 31, 33, 47, 63, 85, 101, 118, 128, 151, 166, 167, 239, 272, 293, 302, 311, 353, 368, 391, 395]}}, "density_of_states": {"bin_width_cm-1": 20, "percent_of_modes": [6, 15, 6, 7, 6, 6, 3, 4, 9, 2, 1, 2, 0, 1, 5, 10, 1, 4, 7, 6]}, "mean_frequency_cm-1": 172, "mean_frequency_by_element_cm-1": {"Tl": 33, "Fe": 217, "S": 218}, "debye_temperature_of_the_mean_frequency_K": 329, "widest_gap_cm-1": 31, "branch_groups": [{"branches": 16, "range_cm-1": [0, 241], "kinetic_energy_percent": {"S": 42, "Tl": 37, "Fe": 20}}, {"branches": 4, "range_cm-1": [272, 335], "kinetic_energy_percent": {"S": 65, "Fe": 35}}, {"branches": 4, "range_cm-1": [345, 395], "kinetic_energy_percent": {"S": 66, "Fe": 34}}], "zero_point_energy_meV_per_atom": 31.9, "vibrational_free_energy_meV_per_atom": {"50 K": 29, "100 K": 22, "200 K": -5, "298 K": -43, "600 K": -200, "1000 K": -466}, "vibrational_entropy_J_per_K_mol_atoms": {"50 K": 10.4, "100 K": 19.3, "200 K": 32.1, "298 K": 40.9, "600 K": 57.6, "1000 K": 70.1}, "isochoric_heat_capacity_J_per_K_mol_atoms": {"50 K": 10.3, "100 K": 15.6, "200 K": 21.1, "298 K": 23.0, "600 K": 24.4, "1000 K": 24.7}, "isochoric_specific_heat_at_298_K_J_per_g_K": 0.283, "mean_on_site_force_constant_N_per_m": {"Tl": 18, "Fe": 205, "S": 114}, "rms_displacement_along_one_axis_at_298_K_Å": null, "rms_displacement_along_one_axis_at_0_K_Å": null, "rms_displacement_by_axis_at_298_K_Å": null}, "structure": {"cell": {"a": 11.929, "b": 5.364, "c": 6.953, "beta": 118.03}, "sites": [["Tl", "4i", 0.1777, 0, 0.6458], ["Fe", "4g", 0, 0.2498, 0], ["S", "4i", 0.166, 0, 0.0832], ["S", "4i", 0.4619, 0, 0.7215]], "relaxed_in": "r²SCAN", "starting_structure": "a measured one from the Crystallography Open Database"}, "ground_state": {"method": "r²SCAN", "program": "dft", "energy_above_hull_meV_per_atom": 0, "magnetic_order": "antiferromagnetic"}, "notes_on_the_results": {"notes": ["The mode of 6 cm⁻¹ at q = (1/2, 1/2, 1/2) is within the calculation's noise of zero, and so might be imaginary.", "The zone's boundary is listed only where a wave doubles the cell. The softest mode there has 91% of its kinetic energy on Tl. Tl moves furthest.", "A mode at Γ or on the zone's boundary is too soft, beside the calculation's noise, to be sure of its frequency or that it's real, so the displacements are unsettled and may be far off, and the sums at 50 to 200 K are less sure than the rest.", "The forces are those of its calculated antiferromagnetic order at 0 K.", "The remaining notes are on the crystal's structure and ground state.", "Without a U, the gap in r²SCAN of a compound with moments on an open d shell can be several times too narrow."]}, "run_times": {"this_property": ["r²SCAN single point, 65 runs (spin-polarised): from 12 s (16 atoms, 64 k-points) to 56 s (32 atoms, 32 k-points) on 16 vCPUs, summing to 27 min.", "PBEsol+U single point (16 atoms, 30 k-points, spin-polarised): 15 s on 4 vCPUs (AMD EPYC).", "PBEsol+U relaxation, 2 runs (16 atoms, spin-polarised): 10 s (120 k-points, 2 steps) and 13 s (30 k-points, 8 steps) on 16 vCPUs (AMD EPYC).", "PBEsol+U single point with band energies, 3 runs (16 atoms, 120 k-points, spin-polarised): from 10 s (bands at 10 k-points) to 23 s (bands at 65 k-points) on 16 vCPUs (AMD EPYC), summing to 48 s.", "PBEsol+U DFPT permittivity and Born charges with their ground state (16 atoms, 72 k-points, further k-points of its own for the field's response, spin-polarised): 85 s on 16 vCPUs (AMD EPYC).", "phonopy, phonon spectrum and thermal properties from given force constants (8 atoms): 3 s on 4 vCPUs (AMD EPYC).", "phonopy, phonon density of states from given force constants (8 atoms): 2 s on 4 vCPUs (AMD EPYC).", "phonopy, phonon dispersion from given force constants (8 atoms): 1 s on 4 vCPUs (AMD EPYC).", "Together these used 7.9 vCPU-hours."]}}